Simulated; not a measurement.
{"step": "Rh(Me-amd)(CO)2* → Rh(CO)2* + Me-amd*", "covered_by": "B*, 37 in the cell, or 23.5 a nm²", "abbreviations": {"Me-amd": "N,N'-dimethylacetamidinate, C4H9N2"}, "face": "Rh(111)", "about": "Part of a network of reactions for the thermal atomic layer deposition of Rh on itself. The slab was cut from the crystal at rev-vdW-DF2's lattice (a = 3.811 Å), and is 6.6 Å thick, with its lowest 50% of atoms held. In rev-vdW-DF2's tests of this slab with Cl, CO and an adatom, a finer k-mesh than the energies' moved an energy of adsorption by up to 0.01 eV (0.6%), a wider cell (where the site was the same) by 0.04 eV (2.1%), and more held layers by 0.06 eV (3.0%), where the percentages are of those energies' mean size. The clean slab has no moment in rev-vdW-DF2, but r²SCAN+rVV10 has a magnetic state that is 3 meV an atom lower, which isn't used.", "method": "Plane-wave PAW DFT in our DFT code. rev-vdW-DF2 made the structures and vibrations, from starts that learned potentials proposed, and r²SCAN+rVV10, optB88-vdW and RPBE are single points on those structures. optB88-vdW is close kin to rev-vdW-DF2, so their agreement shows little. RPBE has no dispersion, so it binds large fragments too weakly, to the slab and to each other. A star marks what is adsorbed. Energies are electronic, with no zero-point energy unless they say so. PET-MAD ran with D3 dispersion. The slab is Rh100, with its lowest 50 atoms held, in a cell of 1.57 nm² by 27.5 Å, with a dipole correction. Its k-mesh is 2×2 shifted for structures and 3×3 for energies, which are extrapolated from a Gaussian smearing of 0.2 eV. Each energy had a search for lower electronic states. rev-vdW-DF2's also tested for a magnet, and the other methods have spin only where it found one. In a bond or a structure the slab's atoms are marked (s) and the layer's (l), and z is from the slab's highest atom under the layer alone. Atoms count as bonded within 1.22 times the sum of their covalent radii plus 0.1 Å, and hollows of different stacking aren't told apart. Wavenumbers are with the slab held still, so by the reduced mass the stretch of a bond to one of its atoms is too low, by up to about half where that atom is much the lighter. The layer is held still too, so the stretch of a heavy atom's bond to one of its light atoms can be several times too low. The layer serves as the surface. Its atoms stay near their places in the lowest arrangement found in which all touch the slab, and none of the slab's moves by over about 1.8 Å. Each energy is taken against that layer alone. Whatever the equation names is added to the whole layer. Whether such a layer would form, or last at a process's temperature, isn't tested here. Each reactant and product is at its lowest found, in a cell of its own with the whole layer.", "the_layer_alone_in_rev-vdW-DF2": {"copies_by_their_bonds": {"B to 3 Rh": 19, "B to 2 Rh": 11, "B to 1 Rh": 7}, "contacts_of_bonding_length_between_copies": {"B–B": 61}}, "search": "The learned potential PET-MAD began 32 scans, and refined the lowest. DFT tried 1 of its lowest paths, and a lower one may exist. Moves between sites are taken to be faster than the step.", "known_errors": ["Against 15 barriers of small molecules on Ru, Rh, Ir and NiAl, derived from measurements (three are those of functionals that match molecular beams, one of them RPBE), the mean absolute error was 0.41 eV (46% of the mean size) in rev-vdW-DF2, 0.50 (55%) in r²SCAN+rVV10, 0.35 (39%) in optB88-vdW and 0.16 (18%) in RPBE. On average rev-vdW-DF2 put the 7 from the gas 0.56 eV (77%) too low, the 5 splittings on the surface 0.29 eV (31%) too low and the 3 recombinations 0.28 eV (22%) too high. In rev-vdW-DF2, 29 differences between them of over 0.2 eV (0.87 on average) were 58% off, and 86% had the right sign. So rev-vdW-DF2 missed our pass mark (0.2 eV and 25%, with differences under 50% off and 85% right in sign). RPBE met it. Trends between faces are barely tested. No measured case had a halogen, a precursor or a large ligand, or was on Mo or a silicide.", "In all 26 whole reactions that were checked against tabulated enthalpies (of metal halides, carbonyls and RuO₄), all four methods put the way from the gaseous precursor to the film too far uphill, by a mean 1.6 to 1.9 eV a molecule (47% to 57% of the mean size). Their spread doesn't show this error, and how it's shared among the steps is unknown.", "That check is of clean faces. Among spectators only two values were checked, water's binding among O on Ru and CO's barrier to burning among O on Rh (with 0.44 of a layer, against the measured 0.5), and the mean absolute error was 0.18 eV (20% of the mean size) in rev-vdW-DF2, 0.33 (37%) in r²SCAN+rVV10, 0.18 (21%) in optB88-vdW and 0.27 (30%) in RPBE. These are too few for a pass.", "A lower arrangement may exist. A fragment that is no step's reactant has seldom had such a start.", "Of 161 random states and tops on covered faces, a search twice as long from another seed found one lower by over 0.1 eV for 29 (18%), by 1.12 eV at most, and only a higher one for 25. It found one for 1 of the 2 that had none.", "In 14 random cases with no spin in the narrower cells, VASP's r²SCAN+rVV10 gave the saddles' heights over their two ends within 0.008 eV of this program's on average (1.0% of their mean size), and 0.04 eV at worst."], "outcome": "The top is a saddle that was converged on DFT's forces, with a negative curvature along its mode. DFT relaxations from its two sides gave the structures before and after it. Those could stop at 0.05 eV/Å, so either may be a shelf and no true minimum. It's the highest point of a path of several stages, not all of which DFT followed. The reactants are still whole on both sides of this saddle, so it only changes how they're bound. A further search went on from there towards the products, and its top lies 0.33 eV lower in rev-vdW-DF2, though that is no converged saddle.", "top_above_the_reactants_eV": {"covered": {"rev-vdW-DF2": 0.56, "r²SCAN+rVV10": 0.63, "optB88-vdW": 0.52, "RPBE": -0.07, "range": "0.70 eV, 157% of their mean size (0.11 eV without RPBE)"}, "clean": {"r²SCAN+rVV10": 0.3, "optB88-vdW": 0.26, "RPBE": 0.38}}, "top_above_the_free_molecule_eV": {"covered": {"rev-vdW-DF2": -2.31, "r²SCAN+rVV10": -2.43, "optB88-vdW": -2.18, "RPBE": 0.01, "range": "2.44 eV, 141% of their mean size (0.25 eV without RPBE)", "signs": "too near zero to tell"}, "clean": {"rev-vdW-DF2": -3.29, "r²SCAN+rVV10": -3.93, "optB88-vdW": -3.25, "RPBE": -0.59}}, "rise_of_the_top_from_the_clean_face_eV": {"rev-vdW-DF2": 0.98, "r²SCAN+rVV10": 1.5, "optB88-vdW": 1.07, "RPBE": 0.6, "range": "0.90 eV, 87% of their mean size (0.52 eV without RPBE)", "signs": "agree"}, "rates": {"about": "By transition-state theory, at kT/h over the highest in free energy of the top and the two sides, with no tunnelling, diffusion or count of equivalent paths. Where two fragments meet, a constant is per site, and is to be multiplied by both coverages. The adsorbate's atoms vibrate harmonically on a rigid slab, with imaginary modes and those under 50 cm⁻¹ raised to that, which understates the entropy of what is loosely bound. They leave out the layer's own vibrations and the entropy of its arrangements. The products apart have no energy here, so no rise to them is counted.", "°C": [200, 300, 400], "forward": {"rev-vdW-DF2_zero_point_change_to_the_top_eV": -0.01, "rev-vdW-DF2_prefactor_over_the_top_at_300_°C_per_s": "6.2e+13", "log10_rate_constant_per_s": {"rev-vdW-DF2": [8.0, 9.0, 9.8], "r²SCAN+rVV10": [7.2, 8.4, 9.2], "optB88-vdW": [8.4, 9.4, 10.1], "RPBE": [13.0, 13.1, 13.1], "range": [5.8, 4.7, 3.9], "range_without_RPBE": [1.2, 1.0, 0.9]}}, "from_the_gas": {"about": "Of an ideal gas that is trapped at every collision, and then either leaves or takes this step, on 15 sites a nm².", "collisions_per_site_and_s_at_10_Pa": [5200.0, 4700.0, 4300.0], "log10_chance_per_collision": {"rev-vdW-DF2": [0.0, 0.0, 0.0], "r²SCAN+rVV10": [0.0, 0.0, 0.0], "optB88-vdW": [0.0, 0.0, 0.0], "RPBE": [-12.4, -12.0, -11.7], "range": [12.4, 12.0, 11.7], "range_without_RPBE": [0.0, 0.0, 0.0]}}}, "in_rev-vdW-DF2": {"apart": {"Rh(Me-amd)(CO)2*": "Rh to 2 B; N to 1 B; C to 1 B; C to 2 B; O to 1 B"}, "along_the_path": {"before": {"eV_against_the_top_on_the_structures_mesh": -0.5, "parting_Rh1–N6_Å": 2.19, "bonded": "Rh to 2 B; N to 1 B; C to 2 B and 1 Rh; O to 1 B"}, "top": {"eV_against_the_top_on_the_structures_mesh": 0.0, "parting_Rh1–N6_Å": 2.22, "bonded": "Rh to 2 B; N to 1 B; C to 2 B and 1 Rh; O to 1 B"}, "after": {"eV_against_the_top_on_the_structures_mesh": -0.27, "parting_Rh1–N6_Å": 2.1, "bonded": "Rh to 3 B and 2 Rh; N to 1 B; C to 2 B and 1 Rh; O to 1 B"}}, "at_the_top": {"bonds_to_the_slab_Å": {"Rh1–B(l)": [2.08, 2.11], "N12–B(l)": [1.46], "C17–B(l)": [1.59, 1.69], "C17–Rh(s)": [2.1], "O18–B(l)": [1.41]}, "own_bonds_Å": {"Rh1–N6": 2.22, "C2–N6": 1.46, "N6–C7": 1.3, "C7–C8": 1.5, "C7–N12": 1.38, "N12–C13": 1.47, "Rh1–C17": 2.11, "C17–O18": 1.38, "Rh1–C19": 1.89, "C19–O20": 1.16}, "bader_charge_e": -2.23, "bader_charges_e": {"Rh1": 0.37, "C2": 0.34, "N6": -1.08, "C7": 1.02, "C8": 0.01, "N12": -1.38, "C13": 0.32, "C17": -0.65, "O18": -1.27, "C19": 0.97, "O20": -1.13}, "work_function_eV": {"the_layer_alone": 5.3, "with_it": 4.34}, "wavenumbers_cm-1": "17i 59 71 81 92 108 128 158 165 175 188 225 235 247 303 317 348 369 394 408 418 441 479 534 541 576 638 673 741 855 979 1001 1032 1071 1090 1114 1124 1138 1158 1320 1351 1386 1406 1417 1429 1435 1443 1449 1451 1576 1977 2922 2931 2949 2978 3001 3004 3029 3058 3071", "structure_Å": "Rh1 0.00 0.00 2.68; C2 -2.00 1.02 4.97; H3 -2.25 -0.02 4.77; H4 -1.79 1.13 6.05; H5 -2.88 1.64 4.72; N6 -0.83 1.40 4.18; C7 -0.25 2.53 4.46; C8 -0.77 3.48 5.51; H9 -0.28 4.46 5.43; H10 -0.62 3.08 6.52; H11 -1.85 3.62 5.36; N12 0.89 2.88 3.75; C13 1.95 3.55 4.52; H14 2.92 3.19 4.16; H15 1.87 3.30 5.59; H16 1.92 4.64 4.40; C17 -1.90 -0.40 1.84; O18 -2.84 0.41 2.43; C19 1.54 -0.02 3.76; O20 2.38 -0.07 4.56; B(l) 0.74 -1.58 1.54; B(l) -1.08 -1.73 2.14; B(l) 1.02 2.62 2.32; Rh(s) -1.42 -0.55 -0.20; B(l) -2.72 -1.84 1.49; B(l) -3.73 0.87 1.44"}}, "notes": ["The two faces' tops are bound in unlike ways, so their difference includes a change of path.", "Where a top lies below the reactants or the products, the barrier is only the rise to the higher of those."], "doubts": ["Some of these results are doubtful; see the notes after them."], "notes_on_the_results": {"doubts": ["Rh(Me-amd)(CO)2* moves an atom of the slab or the layer by 1.55 Å, so it doesn't simply lie on the face as that was cut.", "In rev-vdW-DF2 1 of 5 starts of Rh(Me-amd)(CO)2* didn't stay as they were. The lowest of those became Rh(Me-amd)* + COCO*, 1.16 eV below the given state, which may be short-lived.", "Rh(Me-amd)(CO)2* on the clean face has a ligand that touches its Rh only by another atom than the usual C, which is 2.60 Å away.", "The top moves an atom of the slab or the layer by 1.29 Å, so it doesn't simply lie on the face as that was cut."]}, "run_times": ["a search for a fragment's layers with the learned potential PET-MAD (137 atoms): 9,647 s on 16 vCPUs (Intel Xeon).", "anneals by molecular dynamics, and relaxations with a learned potential, and not DFT (137 atoms): 132 s on one shared H100.", "relaxations with a learned potential, and not DFT (137 atoms): 2 s on one shared H100.", "rev-vdW-DF2 relaxation of a slab in our DFT code, 5 runs (137 atoms): 223 to 573 s each on 16 vCPUs (AMD EPYC, Intel Xeon).", "rev-vdW-DF2 single point on a slab in our DFT code, with a search for lower electronic states, 2 runs (137 atoms): 65 to 3,332 s each on 16 vCPUs (AMD EPYC, Intel Xeon).", "a search for a fragment's poses with the learned potential PET-MAD (157 atoms): 2,980 s on 16 vCPUs (Intel Xeon).", "a search for a step's saddles with the learned potential PET-MAD, 2 runs (157 atoms): 3,808 to 3,861 s each on 16 vCPUs (AMD EPYC, Intel Xeon).", "rev-vdW-DF2 search for a saddle and its ends in our DFT code, with the learned potential PET-MAD choosing the steps, 2 runs (157 atoms): 10,354 to 15,693 s each on 16 vCPUs (AMD EPYC, Intel Xeon).", "a run of our DFT code that needed more memory, 2 runs (137 to 157 atoms): 435 to 1,018 s each on 16 vCPUs (AMD EPYC).", "rev-vdW-DF2 single point on a slab in our DFT code, with a search for lower electronic states, 2 runs (137 to 157 atoms): 461 to 1,161 s each on 32 vCPUs (AMD EPYC, Intel Xeon).", "r²SCAN+rVV10 single point on a slab in our DFT code, with a search for lower electronic states, 2 runs (137 to 157 atoms): 564 to 773 s each on 16 vCPUs (Intel Xeon).", "optB88-vdW single point on a slab in our DFT code, with a search for lower electronic states, 2 runs (137 to 157 atoms): 504 to 552 s each on 16 vCPUs (Intel Xeon).", "RPBE single point on a slab in our DFT code, with a search for lower electronic states, 2 runs (137 to 157 atoms): 116 to 194 s each on 16 vCPUs (AMD EPYC, Intel Xeon).", "rev-vdW-DF2 force constants of an adsorbate by finite differences in our DFT code, 4 runs (157 atoms): 1,329 to 5,391 s each on 16 vCPUs (Intel Xeon)."]}